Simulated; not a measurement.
{"formula": "Ca2CoRu3Si4", "space_group": "P-4m2", "property": "optical response and colour of a metal", "method": {"name": "r²SCAN", "program": "dft", "known_error": "In our tests on 21 metals, its reflectance near 633 nm missed the measured one by 4 percentage points in the median, but by 19 to 28 in copper, TiN and AuAl₂, and in an earlier test by 38 in VN."}, "notes": ["The spectrum is that of independent particles, without local fields or spin–orbit coupling. The free electrons' damping isn't calculated, but taken as 0.1 eV. The transitions between bands are smeared by 0.1 eV, and their lifetimes, which would smooth peaks and dips, are left out.", "A reflectance is a flat surface's at normal incidence, and the colour is that of its mirror reflection in daylight. They and ε are means over polarisations. The film is free-standing and has that mean ε, and the sunlight is AM1.5G. The sphere is far smaller than the wavelength, and a value for a range is a mean over photon energy.", "The lowest plasmon is taken as the first energy at which ε₁ rises through zero with an ε₂ under 2, or under 5 if that zero is sharp. The strongest peak of energy loss can lie far higher. Over 8 eV ε₁ often grazes zero, so the plasmon can be many eV wide, and another zero could have counted. Its energy hasn't been tested against measurement.", "The remaining notes are on the crystal's structure and ground state.", "r²SCAN puts the magnetic metals Cr, Fe and Co too low in energy beside many of their compounds, so one that has been made can seem unstable, most of all where that element is among its competing phases."], "values": {"unscreened_plasma_energy_of_free_electrons_eV": 3.16, "least_unscreened_plasma_energy_over_polarisations_eV": 2.92, "polarisation_of_plasmon_and_onset": "across c", "lowest_plasmon_eV": 18.9, "interband_onset_eV": null, "reflectance_percent": {"450 nm": 41, "550 nm": 47, "633 nm": 46, "650 nm": 46}, "permittivity_at_633_nm": {"ε1": 2.7, "ε2": 15}, "interband_ε2": {"0.5 eV": 40, "0.75 eV": 33, "1 eV": 35, "1.25 eV": 20, "1.5 eV": 17, "2 eV": 15, "3 eV": 11, "5 eV": 6.7}, "colour_CIELAB": {"L*": 74, "a*": -2, "b*": 5, "C*": 6}, "sunlight_absorbed_by_an_opaque_piece_percent": 49, "daylight_through_a_10_nm_film_percent": 30, "width_of_hyperbolic_range_eV": 0.0, "absorption_of_a_small_sphere_in_water_um2_per_um3": {"400 to 700 nm": 18, "700 to 1350 nm": 7.1}, "mean_interband_ε2_from_800_to_2500_nm": 29}, "structure": {"cell": {"a": 4.111, "c": 9.71}, "sites": [["Ca", "2g", 0, 0.5, 0.2481], ["Co", "1a", 0, 0, 0], ["Ru", "1b", 0.5, 0.5, 0], ["Ru", "1c", 0.5, 0.5, 0.5], ["Ru", "1d", 0, 0, 0.5], ["Si", "2g", 0, 0.5, 0.617], ["Si", "2g", 0, 0.5, 0.8861]], "relaxed_in": "r²SCAN", "starting_structure": "a calculated one, made by putting other elements into a structure from the Materials Project or the Crystallography Open Database and relaxing it with the learned potential PET-OMat"}, "ground_state": {"method": "r²SCAN", "program": "dft", "energy_above_hull_meV_per_atom": 19, "magnetic_order": "none"}, "notes_on_the_results": {"notes": ["The free electrons' plasma energy is 3.16 eV (3.3 across c and 2.9 along c). The plasmon is given for light polarised across c, where the crystal conducts best. That polarisation's ε₁ first rises through zero at 0.87 eV, but with an ε₂ of 32 that is too damped to count as a plasmon. The lowest zero that is sharp, or has little loss, is the plasmon at 18.90 eV.", "For light polarised across c, the ε₂ of the transitions between bands is already over 1 at 0.3 eV, the lowest energy that is looked at, so no onset is given. A clear window, in which it stays under 1 just above the plasmon, is looked for only where the plasmon lies under 5 eV.", "The absorption of a small sphere of it in water has no strong, clear peak between 0.5 and 5 eV, but rises to 57 μm² per μm³ by 5 eV. The sphere's plasmon needs ε₁ near −3.5 and a small ε₂.", "From 4.26 eV to 4.79 eV, ε₁ is negative for one polarisation and positive for another, and that is the widest of several such stretches. But to count as hyperbolic it has to be larger in size than ε₂ in both, and no such range is 0.05 eV wide. Within that stretch it comes nearest at 4.64 eV, where ε is −0.49 + 6.6i across c and 1.5 + 10i along c."]}, "run_times": {"this_property": ["r²SCAN single point with independent-particle optics (10 atoms, 384 k-points, 192-point k-mesh for the optics, 133 bands, k·p interpolation between the k-points): 1.7 min on 4 vCPUs (AMD EPYC)."]}}